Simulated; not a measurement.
{"formula": "Sr2MgIn", "space_group": "Fm-3m", "property": "optical response and colour of a metal", "method": {"name": "r²SCAN", "program": "dft", "known_error": "In our tests on 21 metals, its reflectance near 633 nm missed the measured one by 4 percentage points in the median, but by 19 to 28 in copper, TiN and AuAl₂, and in an earlier test by 38 in VN."}, "notes": ["The spectrum is that of independent particles, without local fields or spin–orbit coupling. The free electrons' damping isn't calculated, but taken as 0.1 eV. The transitions between bands are smeared by 0.1 eV, and their lifetimes, which would smooth peaks and dips, are left out.", "A reflectance is a flat surface's at normal incidence, and the colour is that of its mirror reflection in daylight. They and ε are means over polarisations. The film is free-standing and has that mean ε, and the sunlight is AM1.5G. The sphere is far smaller than the wavelength, and a value for a range is a mean over photon energy.", "The lowest plasmon is taken as the first energy at which ε₁ rises through zero with an ε₂ under 2, or under 5 if that zero is sharp. The strongest peak of energy loss can lie far higher. Over 8 eV ε₁ often grazes zero, so the plasmon can be many eV wide, and another zero could have counted. Its energy hasn't been tested against measurement."], "values": {"unscreened_plasma_energy_of_free_electrons_eV": 4.14, "lowest_plasmon_eV": 9.89, "interband_onset_eV": null, "reflectance_percent": {"450 nm": 66, "550 nm": 65, "633 nm": 60, "650 nm": 60}, "permittivity_at_633_nm": {"ε1": -6.4, "ε2": 18}, "interband_ε2": {"0.5 eV": 51, "0.75 eV": 30, "1 eV": 16, "1.25 eV": 14, "1.5 eV": 16, "2 eV": 17, "3 eV": 4.8, "5 eV": 2.1}, "plasmonic_quality_−ε1/ε2_at_633_nm": 0.35, "colour_CIELAB": {"L*": 84, "a*": -5, "b*": -1, "C*": 5}, "sunlight_absorbed_by_an_opaque_piece_percent": 38, "daylight_through_a_10_nm_film_percent": 28, "absorption_of_a_small_sphere_in_water_um2_per_um3": {"400 to 700 nm": 28, "700 to 1350 nm": 7.8}, "mean_interband_ε2_from_800_to_2500_nm": 22}, "structure": {"cell": {"a": 8.203}, "sites": [["Sr", "8c", 0.25, 0.25, 0.25], ["Mg", "4a", 0, 0, 0], ["In", "4b", 0.5, 0.5, 0.5]], "relaxed_in": "r²SCAN", "starting_structure": "a calculated one from the Materials Project"}, "ground_state": {"method": "r²SCAN", "program": "dft", "energy_above_hull_meV_per_atom": 36, "magnetic_order": "none"}, "notes_on_the_results": {"notes": ["The mean ε₁ first rises through zero at 1.44 eV, but with an ε₂ of 16 that is too damped to count as a plasmon. The lowest zero that is sharp, or has little loss, is the plasmon at 9.89 eV.", "Up to 8 eV, the mean ε₂ of the transitions between bands has 5 peaks, of which the lowest in energy and the most prominent are 68 at 0.4 eV, 21 at 1.8 eV, 5.1 at 4.3 eV and 1.8 at 7.3 eV. It is already over 1 at 0.3 eV, the lowest energy that is looked at, so no onset is given. A clear window, in which it stays under 1 just above the plasmon, is looked for only where the plasmon lies under 5 eV.", "Between 0.5 and 5 eV, a small sphere of it in water absorbs with its most prominent peak at 4.84 eV, where its cross-section for each volume is 208 μm² per μm³ and ε is −2.8 + 2.3i. The sphere's plasmon needs ε₁ near −3.5 and a small ε₂.", "The remaining notes are on the crystal's structure and ground state.", "The crystal lies 36 meV per atom above another structure of this formula, one built by analogy with a form of Ba₂MgIn, in space group Cmcm."]}, "run_times": {"this_property": ["r²SCAN single point with independent-particle optics (4 atoms, 432 k-points, 70 bands, k·p interpolation between the k-points): 25 s on 4 vCPUs (AMD EPYC)."]}}